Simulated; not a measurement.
{"formula": "MgRhCu2", "space_group": "F-43m", "property": "Bader charges", "method": {"name": "r²SCAN, with Bader's analysis of the density", "program": "our DFT code", "known_error": "In our tests on over 100 crystals, our DFT code's and VASP's mean charges of an element differed by 0.01 e in the median, and by about 0.3 e at most, in perchlorates, where our DFT code's match a calculation with all the electrons."}, "notes": ["Sites are numbered by element in the order of the structure's list, and are given only where an element's atoms differ by 0.05 e or more.", "A Bader charge is not an oxidation state: in a salt it's usually smaller, and in an alloy it also counts how the atoms share the space.", "Our own script averages the atoms' charges, and gives any maximum of the density on a bond between two like atoms of a non-metal or metalloid to those atoms.", "Electrons between the atoms, as in an electride, count as an atom's unless the density has a maximum there."], "structure": {"cell": {"a": 5.961}, "sites": [["Mg", "4a", 0, 0, 0], ["Rh", "4c", 0.25, 0.25, 0.25], ["Cu", "4b", 0.5, 0.5, 0.5], ["Cu", "4d", 0.75, 0.75, 0.75]], "relaxed_in": "r²SCAN", "starting_structure": "a calculated one from the Alexandria database"}, "values": {"mean_charges_e": {"Mg": 1.58, "Rh": -1.11, "Cu": -0.24}, "charges_of_unlike_sites_e": {"Cu1": -0.11, "Cu2": -0.36}, "mean_basin_volumes_Å3": {"Mg": 5.0, "Rh": 20.5, "Cu": 13.7}}, "ground_state": {"method": "r²SCAN", "program": "our DFT code", "energy_above_hull_meV_per_atom": 90, "magnetic_order": "none"}, "run_times": {"this_property": ["Our DFT code, r²SCAN single point with Bader charges (4 atoms, 16×16×16 k-mesh): 28 s on 4 vCPUs (Intel Xeon)."]}}